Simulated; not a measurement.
{"formula": "MgSb2F8", "space_group": "C2/m", "property": "Mössbauer parameters", "of": {"nucleus": "121Sb"}, "method": {"name": "r²SCAN+rVV10", "program": "dft", "known_error": "In our tests its isomer shifts missed 16 measured ones by 0.5 mm/s on average, and its quadrupole couplings missed 83 measured ones of various elements, three of them Sb's, by 10% in the median."}, "notes": ["The parameters are for atoms at rest. Velocities are for the γ ray of 37.13 keV. The coupling is eQVzz, for the ground level's tabulated quadrupole moment Q of −543 mb (Stone, IAEA, INDC(NDS)-0833, 2021).", "The isomer shift is against InSb, from the density at the nucleus by a straight line that is fitted to the measured shifts of 16 sites. In our tests that line put InSb itself at +0.47 mm/s, and not at zero. How well it ranks similar crystals hasn't been tested.", "Spin–orbit coupling is left out, which can move the gradients at and beside Sb. In our tests it moved some heavy elements' by next to nothing, and Bi's in Bi₂Se₃ by over half.", "The remaining notes are on the crystal's structure and ground state.", "The gap of a halide in r²SCAN+rVV10 is typically 25 to 35% too narrow, by our tests."], "values": {"sites": {"Sb": {"isomer_shift_mm_per_s": -8.86, "quadrupole_coupling_mm_per_s": -11.1, "Vzz_1e21_V_per_m2": 25.3, "asymmetry": 0.78, "Vzz_axis": "along b"}}}, "structure": {"cell": {"a": 9.532, "b": 7.482, "c": 4.726, "beta": 108.58}, "sites": [["Mg", "2a", 0, 0, 0], ["Sb", "4i", 0.3019, 0, 0.5841], ["F", "4i", 0.1209, 0, 0.7491], ["F", "4i", 0.3842, 0, 0.2379], ["F", "8j", 0.1495, 0.1682, 0.2886]], "relaxed_in": "r²SCAN+rVV10", "starting_structure": "a calculated one from the Alexandria database"}, "ground_state": {"method": "r²SCAN+rVV10", "program": "dft", "energy_above_hull_meV_per_atom": 90, "magnetic_order": "none"}, "notes_on_the_results": {"notes": ["By Löwdin's projections, Sb's valence shell holds 1.84 s and 1.41 p electrons, of which the p orbital along the axis of Vzz holds 0.39 electrons, and the two across it 0.51 each on average. These counts move charge from anions to cations, so they compare only between sites with like neighbours, and to about 0.03 electron. In our tests an imbalance of under 0.2 electron followed the gradient poorly. In a few test crystals an s electron was worth about −19 mm/s of shift, and a p electron +1."]}, "run_times": {"this_property": ["r²SCAN+rVV10 single point with electric field gradients (11 atoms, 252 k-points): 7 s on 16 vCPUs (AMD EPYC).", "r²SCAN+rVV10 single point (11 atoms, 252 k-points): 8 s on 16 vCPUs (AMD EPYC).", "Together these used 4.0 vCPU-minutes."]}}